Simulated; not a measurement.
{"formula": "Mg17Zn11Al", "space_group": "Cm", "property": "plasma frequency and Fermi velocity", "method": {"name": "r²SCAN", "program": "The DFT code and BoltzTraP2 26.3.1", "known_error": "In our tests on 28 metals, its plasma frequencies missed the measured ones by 13% in the median and were mostly too high, most of all in the magnets Fe and FeSn, at 1.7 and 2.6 times the measured."}, "notes": ["BoltzTraP2 interpolated the bands from 7216 irreducible k-points. The sums over the Fermi surface are at 300 K, without spin–orbit coupling. The plasma frequency is Drude's, unscreened. All electrons are taken to have one mean free path λ, which isn't calculated. Correlations that make electrons heavier are left out."], "caution": "Some of these results are doubtful; see the notes after them.", "values": {"plasma_frequency_eV": 4.05, "rms_fermi_velocity_1e5_m_per_s": 5.57, "resistivity_times_mean_free_path_1e-16_ohm_m2": 18.3, "lowest_plasma_frequency_eV": 3.98, "highest_plasma_frequency_eV": 4.11, "resistivity_times_mean_free_path_along_best_axis_1e-16_ohm_m2": 17.7, "resistivity_times_mean_free_path_along_worst_axis_1e-16_ohm_m2": 18.8}, "structure": {"cell": {"a": 10.171, "b": 14.483, "c": 8.845, "beta": 125.51}, "sites": [["Mg", "2a", 0, 0, 0], ["Mg", "2a", 0.0223, 0, 0.6263], ["Mg", "2a", 0.2796, 0, 0.568], ["Mg", "2a", 0.6807, 0, 0.2778], ["Mg", "2a", 0.6792, 0, 0.9331], ["Mg", "4b", 0.009, 0.3276, 0.2797], ["Mg", "4b", 0.0207, 0.3392, 0.6832], ["Mg", "4b", 0.1272, 0.1572, 0.8877], ["Mg", "4b", 0.1923, 0.1984, 0.598], ["Mg", "4b", 0.2212, 0.1449, 0.2844], ["Mg", "4b", 0.3797, 0.3014, 0.9651], ["Zn", "2a", 0.3177, 0, 0.1015], ["Zn", "4b", 0.1783, 0.3166, 0.0957], ["Zn", "4b", 0.2746, 0.4063, 0.6502], ["Zn", "4b", 0.3616, 0.3184, 0.4682], ["Zn", "4b", 0.4085, 0.0924, 0.9154], ["Zn", "4b", 0.4545, 0.4108, 0.2807], ["Al", "2a", 0.498, 0, 0.4657]], "relaxed_in": "r²SCAN", "starting_structure": "a calculated one from the Alexandria database"}, "ground_state": {"method": "r²SCAN", "program": "dft", "energy_above_hull_meV_per_atom": 31, "magnetic_order": "none"}, "notes_on_the_results": {"notes": ["The plasma frequency is 4.11 eV at 13° from the normal to the ab plane, 4.05 along b and 3.98 at 13° from a, with a root mean square of 4.05. On their own k-mesh, these sums have 0.37 states per eV and atom at the Fermi level.", "The resistivity times λ is 17.7 × 10⁻¹⁶ Ω m² at 12° from the normal to the ab plane, 18.4 along b and 18.8 at 12° from a, with a harmonic mean of 18.3.", "These figures aren't quite converged: between the two densest k-meshes that were used, the lowest, the middle and the highest plasma frequency differ by 0.14, 0.15 and 0.13 eV, and their root mean square by 3%."]}, "run_times": {"this_property": ["r²SCAN single point with band energies, 17 runs (29 atoms, 90 k-points): from 1.7 min (bands at 140 k-points) to 14 min (bands at 1,186 k-points) on 16 vCPUs, summing to 2.1 h.", "BoltzTraP2, band interpolation and Boltzmann transport, 5 runs (29 atoms, 16 bands): from 7 s (53 irreducible k-points) to 44 s (2,373 irreducible k-points) on 4 vCPUs (AMD EPYC), summing to 76 s.", "BoltzTraP2, band interpolation and Boltzmann transport (29 atoms, 16 bands, 7,216 irreducible k-points): 2.1 min on 32 vCPUs (AMD EPYC).", "Together these used 36 vCPU-hours."]}}